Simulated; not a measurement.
{"formula": "KVOF3", "space_group": "C2/m", "property": "effective masses", "method": {"name": "r²SCAN+U without spin–orbit coupling or phonons, as the bare bands' conductivity masses, averaged over each edge's carriers at 300 K", "program": "The DFT code and BoltzTraP2 26.3.1"}, "notes": ["A carrier's mass is the harmonic mean over directions.", "The distance to the next band is the least at one k-point, among the states within 0.1 eV of the edge.", "The moments are held in their order, which a real crystal may have lost at 300 K. Another order, even of nearly the same energy, can halve or double a heavy mass.", "Values are capped at 50 mₑ. A heavier mass is only rough, and the interpolation's noise can make it far too light.", "These masses can depend strongly on the U, and with the same U two codes differed by a quarter in one of our tests. Real carriers in such a crystal may hop as small polarons, which are left out.", "Coordinates of k are in the reciprocal axes of the conventional cell.", "The remaining notes are on the crystal's structure and ground state.", "In our tests on five chlorides and bromides, the gap in r²SCAN with a U was up to 1.5 eV too narrow. We have tested no fluoride, whose gap may be several eV too narrow.", "r²SCAN+U can choose the wrong magnetic order, or give one to a crystal that really has none.", "A U can give moments to a compound with one d electron that really has none, as it does the metal SrVO₃, and VO₂, whose ions really pair."], "caution": "Some of these results are doubtful; see the notes after them.", "values": {"electron_mass_mₑ": 16, "electron_masses_by_direction_mₑ": {"along b": 5.3, "at 7° from the normal to the ab plane": "over 50", "at 7° from a": "over 50"}, "electron_density_of_states_mass_mₑ": 20, "effective_density_of_conduction_states_at_300_K_per_cm3": 2.2e+21, "conduction_bottom_at": "zone-boundary point k = (0.5, 0.5, −0.5)", "distance_to_the_next_conduction_band_of_its_spin_eV": 0.0, "hole_mass_mₑ": "over 50", "hole_masses_by_direction_mₑ": {"along b": "over 50", "along c": "over 50", "normal to the bc plane": "over 50"}, "hole_density_of_states_mass_mₑ": 34, "effective_density_of_valence_states_at_300_K_per_cm3": 5.1e+21, "valence_top_at": "zone-boundary point k = (0.5, 0.5, 0)", "distance_to_the_next_valence_band_of_its_spin_eV": 0.01}, "structure": {"cell": {"a": 13.553, "b": 7.533, "c": 7.187, "beta": 104.49}, "sites": [["K", "4i", 0.11, 0, 0.2639], ["K", "4i", 0.3538, 0, 0.6419], ["V", "8j", 0.1446, 0.254, 0.817], ["O", "8j", 0.0248, 0.2882, 0.7767], ["F", "4i", 0.1401, 0, 0.8805], ["F", "4i", 0.3126, 0, 0.2283], ["F", "8j", 0.1671, 0.1977, 0.5777], ["F", "8j", 0.1895, 0.287, 0.095]], "relaxed_in": "r²SCAN+U (U = 1 eV on V)", "starting_structure": "a calculated one from the Materials Project"}, "ground_state": {"method": "r²SCAN+U", "program": "dft", "energy_above_hull_meV_per_atom": 0, "magnetic_order": "antiferromagnetic"}, "notes_on_the_results": {"notes": ["Electrons, whose edge lies at the zone-boundary point k = (0.5, 0.5, −0.5): 5.31 mₑ along b, 280 at 7° from the normal to the ab plane and 810 at 7° from a, with a harmonic mean of 15.5. Their density-of-states mass, with all bands and valleys, is 19.7 mₑ. At the edge's own wavevector, the next band of its spin lies 0.03 eV higher. Among the states within 0.1 eV of the edge, that vertical distance falls to zero.", "Holes, whose edge lies at the zone-boundary point k = (0.5, 0.5, 0): 220 mₑ along b, 280 along c and 14000 normal to the bc plane, with a harmonic mean of 370. Their density-of-states mass, with all bands and valleys, is 34.5 mₑ. At the edge's own wavevector, the next band of its spin lies 0.04 eV lower. Among the states within 0.1 eV of the edge, that vertical distance falls to about 0.01 eV.", "The gap of these bands, 2.53 eV, is well under HSE06's, 4.36, but HSE06 can overstate the gaps of such compounds, so either may be the nearer."], "on_the_method": {"known_error": "We have no test on magnets or on bands as narrow as its electrons' and holes', whose masses depend strongly on the functional and the U, and whose real carriers often hop as small polarons."}}, "run_times": {"this_property": ["r²SCAN+U single point with band energies, 5 runs (24 atoms, 120 k-points, spin-polarised): from 32 s (bands at 1 k-point) to 75 s (bands at 320 k-points) on 16 vCPUs (AMD EPYC), summing to 4.5 min.", "BoltzTraP2, band interpolation and Boltzmann transport (24 atoms, 10 bands, 296 irreducible k-points): 4 s on 4 vCPUs (AMD EPYC).", "Together these used 73 vCPU-minutes."]}}